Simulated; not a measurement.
{"formula": "CoSc7Cl12", "space_group": "R-3", "property": "Seebeck coefficient against doping and temperature", "of": {"carriers": "electrons"}, "method": {"name": "Boltzmann equation at a constant relaxation time, on HSE06's bands with spin–orbit coupling, as our own script fitted them to its levels and r²SCAN's", "program": "The DFT code and BoltzTraP2 26.3.1", "known_error": "In our tests on 16 doped crystals with gaps under 1 eV in r²SCAN, it missed 66 measured coefficients by 20 μV/K in the median, and nine in ten by under 70."}, "notes": ["BoltzTraP2 interpolated the bands from 116 k-points that symmetry leaves distinct, and misses further points near the edges by about 2 meV.", "Each mass is that of one parabolic band with as many electrons and the same conductivity or Seebeck coefficient. Those are of the electrons alone, and count the undoped crystal's own among them.", "The values without an axis are for grains of all orientations side by side.", "While one sign of carrier conducts, the coefficient depends on how the relaxation time changes with energy, and not on its length. The second set of values has scattering in proportion to the density of states, which in doped crystals missed measurements by more, nearly always falling short, and sometimes had the wrong sign.", "Doping only moves the Fermi level in the static crystal's bands, which is crude at 10²¹ per cm³. Phonon drag and polarons are left out, and whether the crystal can be so doped or so heated isn't calculated."], "caution": "Some of these results are doubtful; see the notes after them.", "values": {"net_doping_per_cm3": [1e+18, 1e+19, 1e+20, 1e+21], "seebeck_coefficient_microvolt_per_K": {"300 K": [-747, -549, -350, -146], "600 K": [426, 4, -378, -191], "900 K": [326, 314, 102, -188]}, "seebeck_coefficient_with_scattering_by_density_of_states_microvolt_per_K": {"300 K": [-744, -546, -347, -146], "600 K": [529, 268, -357, -188], "900 K": [387, 384, 272, -167]}, "seebeck_coefficient_by_axis_microvolt_per_K": {"a": {"300 K": [-734, -536, -336, -127], "600 K": [504, 173, -343, -160], "900 K": [379, 375, 241, -148]}, "c": {"300 K": [-764, -566, -367, -170], "600 K": [217, -263, -410, -217], "900 K": [185, 158, -118, -216]}}, "conductivity_over_relaxation_time_1e18_per_ohm_m_s": {"300 K": [0.002, 0.02, 0.19, 1.6], "600 K": [0.03, 0.023, 0.11, 0.96], "900 K": [0.29, 0.27, 0.2, 0.69]}, "conductivity_over_relaxation_time_by_axis_1e18_per_ohm_m_s": {"a": {"300 K": [0.0017, 0.017, 0.16, 1.3], "600 K": [0.033, 0.021, 0.078, 0.66], "900 K": [0.31, 0.29, 0.18, 0.43]}, "c": {"300 K": [0.0025, 0.025, 0.25, 2.2], "600 K": [0.024, 0.026, 0.17, 1.6], "900 K": [0.23, 0.23, 0.23, 1.2]}}, "undoped_seebeck_coefficient_microvolt_per_K": {"600 K": 458, "900 K": 327}, "undoped_seebeck_coefficient_with_scattering_by_density_of_states_microvolt_per_K": {"600 K": 540, "900 K": 387}, "undoped_seebeck_coefficient_by_axis_microvolt_per_K": {"a": {"600 K": 523, "900 K": 379}, "c": {"600 K": 276, "900 K": 188}}, "undoped_conductivity_over_relaxation_time_1e18_per_ohm_m_s": {"600 K": 0.032, "900 K": 0.29}, "undoped_conductivity_over_relaxation_time_by_axis_1e18_per_ohm_m_s": {"a": {"600 K": 0.036, "900 K": 0.32}, "c": {"600 K": 0.026, "900 K": 0.23}}, "undoped_carriers_of_each_sign_per_cm3": {"600 K": 4.1e+18, "900 K": 5.1e+19}, "fermi_level_above_the_conduction_band_bottom_eV": {"300 K": [-0.19, -0.13, -0.07, -0.01], "600 K": [-0.34, -0.29, -0.18, -0.05], "900 K": [-0.35, -0.34, -0.28, -0.11]}, "conductivity_mass_in_electron_masses": {"300 K": [14, 14, 15, 17], "600 K": [26, 26, 26, 29], "900 K": [38, 38, 38, 41]}, "seebeck_mass_in_electron_masses": {"300 K": [7.1, 7.1, 7.0, 5.9], "600 K": [4.9, 4.9, 4.9, 4.4], "900 K": [3.7, 3.7, 3.6, 3.3]}, "highest_power_factor_over_relaxation_time_1e10_W_per_m_K2_s": {"300 K": 3.9, "600 K": 3.5, "900 K": 2.5}, "doping_at_that_power_factor_per_cm3": {"300 K": 5e+20, "600 K": 9e+20, "900 K": 1e+21}, "seebeck_coefficient_at_that_power_factor_microvolt_per_K": {"300 K": -201, "600 K": -198, "900 K": -188}, "gap_of_these_bands_eV": 0.65}, "structure": {"cell": {"a": 13.233, "c": 9.245}, "sites": [["Co", "3a", 0, 0, 0], ["Sc", "3b", 0, 0, 0.5], ["Sc", "18f", 0.0433, 0.1657, 0.8555], ["Cl", "18f", 0.0215, 0.5857, 0.6557], ["Cl", "18f", 0.047, 0.17, 0.338]], "relaxed_in": "r²SCAN", "starting_structure": "a calculated one from the Materials Project"}, "ground_state": {"method": "r²SCAN", "program": "dft", "energy_above_hull_meV_per_atom": 0, "magnetic_order": "none"}, "notes_on_the_results": {"notes": ["The electrons are so heavy that they may hop rather than move in bands, which the calculation assumes.", "The bands are r²SCAN's, corrected by a fit to HSE06's own levels at 34 k-points. Near the edges the fit misses a point that is left out of it by about 4 meV, on average.", "The bands have a gap of 0.65 eV, against a gap of 0.23 eV in r²SCAN with spin–orbit coupling. HSE06 was made self-consistent on a thin k-mesh, which can widen a narrow gap by about 0.05 eV.", "Within 0.3 eV of their bottom, the conduction bands have minima at the zone-boundary point k = (0.5, 0, 0.5) (one valley), at a point near k = (0.62, 0.08, 0.03) (2 valleys, 0.06 eV higher) and at a point near k = (0.98, 0.02, 0.02) (2 valleys, 0.09 eV higher). Here k is in the reciprocal axes of the conventional cell. Valleys with a barrier of under 15 meV between them count as one.", "The undoped crystal's own electrons and holes change the coefficient by 10 μV/K or more up to 10²⁰ per cm³ at 600 K and up to 10²¹ at 900 K, and the second set's often at heavier doping and lower temperature too. Those values, of which some even have their sign reversed, hang on the gap, and on giving electrons and holes the same relaxation time.", "The undoped values hang on the gap, and the coefficient above all on the assumption that electrons and holes have the same relaxation time. At 300 K the gap is too wide for the sums to give them.", "The highest power factor is sought among the dopings of 10¹⁷ to 10²¹ per cm³ that give the coefficient the carriers' own sign, and leave the Fermi level within 0.5 eV of the gap. At 900 K it is still rising at one of those limits.", "The remaining notes are on the crystal's structure and ground state.", "In r²SCAN, a gap as narrow as this crystal's is often half the real one, or less."]}, "run_times": {"this_property": ["r²SCAN+SOC single point with band energies, 6 runs (20 atoms, 54 k-points): from 20 s (bands at 4 k-points) to 63 s (bands at 55 k-points) on 16 vCPUs (AMD EPYC), summing to 3.5 min.", "Gaussian-process model of a hybrid's correction to the bands, 3 runs: 1 s each on 4 vCPUs (AMD EPYC), summing to 3 s.", "HSE06+SOC single point with band energies, 3 runs (20 atoms, 2×2×2 k-mesh, light settings): from 1.9 min (bands at 9 k-points) to 2.1 min (bands at 12 k-points) on 32 vCPUs (AMD EPYC), summing to 6.1 min.", "BoltzTraP2, band interpolation and Boltzmann transport (20 atoms, 6 bands, 116 irreducible k-points): 3 s on 4 vCPUs (Intel Xeon).", "BoltzTraP2, band interpolation and search for valleys (20 atoms, 6 bands, 116 irreducible k-points): 2 s on 4 vCPUs (Intel Xeon).", "Together these used 4.2 vCPU-hours."]}}